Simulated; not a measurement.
{"title": "Ge₂H₆(g) → GeH₃* + GeH₃*, at the two atoms of one dimer (bare Si and bare Si) on otherwise H-covered Si(001)-2×1, with one Sn atom just under the site", "sort": "dissociative adsorption", "process": "epitaxy on Si from the vapour, or its doping, pretreatment or contamination", "equation": "Ge₂H₆(g) → GeH₃* + GeH₃*", "surface": "H-covered Si(001)-2×1, with one Sn atom just under the site: rows of dimers, eight to a cell. Each dangling bond bears H, except at the reacting site. The site is the two atoms of one dimer (Si and Si), which are bare. What it costs to uncover a site isn't counted. In the equation, * marks a group on the surface.", "molecules": ["digermane"], "series": [{"series": "dissociative adsorption, as a guest atom changes (reaction: Ge₂H₆(g) → GeH₃* + GeH₃*; crystal: Si; face: (001)-2×1; cover of the other sites: H; at the two atoms of one dimer (bare Si and bare Si))", "what_changes": "a guest atom", "here": "with one Sn atom just under the site"}, {"series": "dissociative adsorption, as the reaction changes (crystal: Si; face: (001)-2×1; cover of the other sites: H; a guest atom: with one Sn atom just under the site; at the two atoms of one dimer (bare Si and bare Si))", "what_changes": "the reaction", "here": "Ge₂H₆(g) → GeH₃* + GeH₃*"}], "method": {"slab": "The slab has 7 atomic layers, and was built at the bulk's r²SCAN+rVV10 lattice constants. Its lowest two layers are held, as is the underside's ending of H. The top's reconstruction and cover were chosen, and weren't tested against others. For this record DFT relaxed all but the 64 held atoms of the slab's 158 (SnSi₁₁₁H₄₆), in a periodic cell of 15.37 by 15.37 Å at 90° (2.36 nm²) that is 27.5 Å high.", "dft": "Plane-wave PAW DFT in our DFT code, with a cutoff of 510 eV (around which the plane waves fade out), the single k-point (0.25, 0.25), Gaussian smearing of 0.02 eV and a dipole correction. Each gas is one molecule in a box, at the same cutoff. Structures were converged on r²SCAN+rVV10's own forces, to 0.03 eV/Å unless a doubt says otherwise, by our optimiser, in which a learned potential only chooses the next point. Each energy is then a single point with a search for lower electronic states, magnetic ones included. The values in HSE06-D3(BJ), rev-vdW-DF2, RPBE and ωB97M-V are such single points on r²SCAN+rVV10's structures, and not those methods' own minima or saddles. RPBE has no dispersion term, so can put a state that dispersion binds, as it does a large adsorbed molecule, far too high.", "search": "Paths were searched with the potential PET-MAD (PET-MAD-S 1.6, learned from r²SCAN without spin), with D3(BJ) added. From 2 choices of reacting atoms it relaxed 296 poses with the bonds half made, tried to climb from 17 of them to saddles, and drove the bonds from 30 other starts, and found 30 paths, repeats included. 3 of the lowest paths were then tried in DFT. A path, or another reaction altogether, may exist.", "zero_point_terms": "They are harmonic, from the vibrations of 14 atoms at and around the reacting bonds, with all the others held. Each is for r²SCAN+rVV10's own states, and needn't suit a method whose value is between others.", "warnings": "The optimiser's points go through the program's interface for dynamics, which can warn of a trajectory's energy whenever the search jumps to an unrelated structure. A real change of electronic state at a given structure shows against its single point, and is then listed as a doubt."}, "known_errors": ["This sort of step missed our check against measurements. Against 3 measured activation energies of hydrides' and HCl's sticking on Si(001) and Ge(001), with zero-point terms added and the lowest of our mechanisms for each, r²SCAN+rVV10 was off by 0.33 eV on average (98% of their mean size), and too low in each. On the same structures the error was 0.26 eV (77%) in HSE06-D3(BJ), 0.21 eV (62%) in rev-vdW-DF2, 0.19 eV (57%) in RPBE. An apparent activation energy of sticking is only a rough measure of the saddle's energy from the gas.", "In 94 random steps of this kind, a second search with two to four times the tries found a path more than 0.1 eV lower, or one with no barrier, in 6, where barriers averaged 1.0 eV. Six slower ones hadn't ended, and neither search can find a mechanism that wasn't among its routes.", "On our structures, mostly of non-metals, VASP's single points repeated 133 of r²SCAN+rVV10's barriers to 0.008 eV on average (1% of their mean size), and 159 reaction energies to 0.012 eV (1%). A finer k-mesh moved such values by under 0.01 eV on average (under 1%), and by 0.17 eV at most.", "Energies are electronic ones, extrapolated to no smearing, with no zero-point, thermal or entropy terms and no spin–orbit coupling. They hold for this slab and coverage, and the slab's size wasn't varied for this case."], "reacting_bonds": {"where_the_product's_search_began": "GeH₃ goes to a surface Si atom and GeH₃ to the other", "bonds_to_form": ["Ge159–Si12", "Ge160–Si11"], "bonds_to_break": ["Ge159–Ge160"]}, "outcome": "No path for this step was found, so the barrier is unknown. One search ended thus: “It reacted in another way first.” The product is the lowest that a separate search with the potential found, relaxed by DFT.", "values": [{"quantity": "barrier", "definition": "No path was found.", "eV": null}, {"quantity": "adsorption energy", "definition": "The energy of the adsorbed complex less that of the reactants apart. It's negative where the gas binds, before it reacts. Only places near the reacting sites were searched.", "eV": {"r²SCAN+rVV10": -0.53, "HSE06-D3(BJ)": -0.73, "rev-vdW-DF2": -0.52, "RPBE": 0.2}, "agreement": "The slab's 3 methods with dispersion agree on the sign, and span 0.21 eV, or 40% of r²SCAN+rVV10's value. RPBE, without dispersion, has the opposite sign to r²SCAN+rVV10.", "zero_point_term_to_add_eV": {"r²SCAN+rVV10": 0.01}}, {"quantity": "reaction energy", "definition": "The energy of the surface after the step less that of the reactants apart. It's negative where the step releases energy.", "eV": {"r²SCAN+rVV10": -2.62, "HSE06-D3(BJ)": -2.82, "rev-vdW-DF2": -2.4, "RPBE": -1.79}, "agreement": "The slab's 3 methods with dispersion agree on the sign, and span 0.42 eV, or 16% of r²SCAN+rVV10's value. RPBE, without dispersion, has the same sign as r²SCAN+rVV10.", "zero_point_term_to_add_eV": {"r²SCAN+rVV10": 0.04}}], "notes": ["HSE06-D3(BJ)'s values are less sure, since the program warned of the surface before the step (dispersion reference change)."], "states": {"about": "All of these are r²SCAN+rVV10's, unless a key names another method. An atom's number is its place in the cell, and a bonded neighbour is any atom within about 1.3 times the sum of the covalent radii, which at a saddle can be a mere contact. Energies count from the surface before the step, with any arriving gas far away. Stiff vibrations are the harmonic ones above 1300 cm⁻¹, of the atoms around the reacting bonds alone. Bader's charges are left out where their basins were doubtful, and on a slab with covalent bonds between like atoms, where their signs can mislead. Löwdin's are on another scale, and are too positive by the electrons that their orbitals miss, as their mean shows. A slab's gap and edges are those of the whole thin slab at its k-points, surface states and underside included, so they aren't the material's own. Those points omit Γ, so they can overstate even the slab's gap, and serve only to compare states. Where a molecule has no bound empty level, its LUMO is a state of its box. The dipole is the whole cell's, and is positive where its positive end is on top.", "in_order": [{"state": "the surface before the step", "is": "a minimum", "bonded_neighbours_Å": {"Si11": "Si12 2.31, Si27 2.38, Sn23 2.59", "Si12": "Si11 2.31, Si28 2.32, Si24 2.35"}, "loewdin_charges_e": {"Si11": -0.17, "Si12": 0.23, "mean of all atoms": 0.04}, "gap_eV": {"r²SCAN+rVV10": 1.2, "HSE06-D3(BJ)": 1.59}, "band_edges_from_the_vacuum_eV": {"r²SCAN+rVV10": {"highest_filled": -5.19, "lowest_empty": -3.99}, "HSE06-D3(BJ)": {"highest_filled": -5.38, "lowest_empty": -3.79}}, "dipole_e_Å": 0.14}, {"state": "the arriving gas", "is": "a molecule of Ge₂H₆", "lengths_Å": {"Ge159–Ge160": 2.4}, "stiff_vibrations_per_cm": [2136, 2141, 2145, 2146, 2155, 2156], "bonded_neighbours_Å": {"Ge159": "H166 1.52, H165 1.52, H164 1.52, Ge160 2.40", "Ge160": "H162 1.52, H163 1.52, H161 1.52, Ge159 2.40"}, "loewdin_charges_e": {"Ge159": 0.28, "Ge160": 0.28, "mean of all atoms": 0.04}, "homo_lumo_gap_eV": {"r²SCAN+rVV10": 6.99, "HSE06-D3(BJ)": 7.16}}, {"state": "the adsorbed complex", "is": "a minimum off the path, the lowest that was found with the gas whole, which may lie at another site", "energy_eV": -0.53, "lengths_Å": {"Ge159–Ge160": 2.4, "H165–Si12": 1.78, "Ge159–Si12": 3.23}, "stiff_vibrations_per_cm": [1785, 2140, 2149, 2161, 2169, 2179], "bonded_neighbours_Å": {"Si12": "H165 1.78, Si28 2.34, Si24 2.37, Si11 2.38", "Ge159": "H164 1.52, H166 1.52, H165 1.60, Ge160 2.40", "Ge160": "H161 1.52, H162 1.52, H163 1.52, Ge159 2.40", "H165": "Ge159 1.60, Si12 1.78"}, "loewdin_charges_e": {"Si12": 0.24, "Ge159": 0.39, "Ge160": 0.29, "H165": -0.07, "mean of all atoms": 0.04}, "gap_eV": {"r²SCAN+rVV10": 1.42, "HSE06-D3(BJ)": 1.84}, "dipole_e_Å": 0.54, "other_bonds_since_the_reactants": "Si12–H165 formed"}, {"state": "the surface after the step", "is": "a minimum", "energy_eV": -2.62, "lengths_Å": {"Ge159–Si12": 2.37, "Ge160–Si11": 2.37, "Ge159–Ge160": 4.16}, "stiff_vibrations_per_cm": [2114, 2115, 2126, 2128, 2132, 2136], "bonded_neighbours_Å": {"Si11": "Si27 2.35, Si12 2.40, Ge160 2.37, Sn23 2.56", "Si12": "Si28 2.35, Si24 2.37, Si11 2.40, Ge159 2.37", "Ge159": "H166 1.53, H165 1.53, H164 1.53, Si12 2.37", "Ge160": "H161 1.53, H162 1.53, H163 1.53, Si11 2.37"}, "loewdin_charges_e": {"Si11": 0.0, "Si12": 0.05, "Ge159": 0.24, "Ge160": 0.24, "mean of all atoms": 0.04}, "gap_eV": {"r²SCAN+rVV10": 1.98, "HSE06-D3(BJ)": 2.43}, "band_edges_from_the_vacuum_eV": {"r²SCAN+rVV10": {"highest_filled": -5.36, "lowest_empty": -3.38}, "HSE06-D3(BJ)": {"highest_filled": -5.61, "lowest_empty": -3.18}}, "dipole_e_Å": 0.2}]}, "structures": {"about": "Positions in Å of the reacting groups and the atoms that hold them, with the vacuum along +z. The slab is periodic in its plane, so two bonded atoms may be printed a cell apart. The minima and saddles are r²SCAN+rVV10's.", "the surface before the step": "Si11 8.35 7.90 15.43; Si12 10.49 7.72 14.58; Sn23 7.71 5.83 14.01; Si24 11.43 5.72 13.80; Si27 7.83 9.59 13.84; Si28 11.45 9.66 13.75", "the surface after the step": "Si11 8.49 7.88 15.17; Si12 10.88 7.71 15.02; Sn23 7.70 5.77 13.97; Si24 11.42 5.76 13.79; Si27 7.83 9.65 13.78; Si28 11.45 9.62 13.77; Ge159 11.82 7.61 17.20; Ge160 7.69 8.10 17.39; H161 7.67 6.74 18.09; H162 8.55 9.05 18.21; H163 6.26 8.64 17.36; H164 10.98 6.69 18.08; H165 13.24 7.05 17.14; H166 11.86 8.99 17.86"}, "run_times": ["relaxations with the learned potential PET-MAD and D3(BJ) (158 atoms): 49 s on 8 vCPUs (AMD EPYC).", "r²SCAN+rVV10 relaxation in our DFT code, with the learned potential PET-MAD choosing the steps, 10 runs (158 to 166 atoms): 72 to 233 s each on 16 vCPUs (AMD EPYC).", "r²SCAN+rVV10 single point in our DFT code, with a search for lower electronic states, 10 runs (158 to 166 atoms): 107 to 239 s each on 16 vCPUs (AMD EPYC).", "search for the step's paths with the learned potential PET-MAD and D3(BJ), 2 runs (166 atoms): 4,452 to 5,450 s each on 16 vCPUs (AMD EPYC).", "r²SCAN+rVV10 relaxation of a molecule in our DFT code, with the learned potential PET-MAD choosing the steps (8 atoms): 21 s on 8 vCPUs (AMD EPYC).", "r²SCAN+rVV10 single point of a molecule in our DFT code, with a search for lower electronic states (8 atoms): 20 s on 8 vCPUs (AMD EPYC).", "r²SCAN+rVV10 search for saddles and their ends in our DFT code, with the learned potential PET-MAD choosing the steps, 2 runs (166 atoms): 12,492 to 16,364 s each on 16 vCPUs (AMD EPYC).", "search for the lowest product with the learned potential PET-MAD and D3(BJ) (166 atoms): 595 s on 16 vCPUs (AMD EPYC).", "rev-vdW-DF2 single point of a molecule in our DFT code, with a search for lower electronic states (8 atoms): 14 s on 8 vCPUs (AMD EPYC).", "RPBE single point of a molecule in our DFT code, with a search for lower electronic states (8 atoms): 6 s on 8 vCPUs (AMD EPYC).", "HSE06-D3(BJ) single point of a molecule in our DFT code, with a search for lower electronic states (8 atoms): 18 s on 8 vCPUs (AMD EPYC).", "rev-vdW-DF2 single point in our DFT code, with a search for lower electronic states, 4 runs (158 to 166 atoms): 85 to 162 s each on 16 vCPUs (AMD EPYC).", "RPBE single point in our DFT code, with a search for lower electronic states, 4 runs (158 to 166 atoms): 71 to 87 s each on 16 vCPUs (AMD EPYC).", "HSE06-D3(BJ) single point in our DFT code, with a search for lower electronic states, 3 runs (158 to 166 atoms): 21 to 25 s each on one H200.", "r²SCAN+rVV10 force constants by finite differences in our DFT code, 4 runs (158 to 166 atoms): 415 to 1,748 s each on 16 vCPUs (AMD EPYC).", "r²SCAN+rVV10 force constants by finite differences in our DFT code (8 atoms): 106 s on 8 vCPUs (AMD EPYC).", "ωB97M-V single point in our DFT code, with a search for lower electronic states (166 atoms): 71 s on one H200.", "HSE06-D3(BJ) single point in our DFT code, with a search for lower electronic states (166 atoms): 1,363 s on 16 vCPUs (Intel Xeon).", "a run of our DFT code that needed more memory (166 atoms): 1,675 s on 16 vCPUs (Intel Xeon 6975P-C).", "ωB97M-V single point in our DFT code, with a search for lower electronic states (166 atoms): 3,073 s on 32 vCPUs (AMD EPYC 9755)."]}